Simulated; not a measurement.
{"formula": "V3TeI4Br3", "space_group": "P1", "property": "band gap", "method": {"name": "HSE06, without phonons or spin–orbit coupling, but for the values that name the coupling", "program": "dft", "known_error": "In our tests on 44 magnetic insulators of 3d metals, HSE06 missed the measured gap, mostly an edge of absorption, by 0.7 eV on average, and was usually too wide."}, "notes": ["The least direct gap is taken within one spin.", "HSE06 can hold up moments and open a false gap in a compound that is really a metal, as many with one d electron or a mixed valence are.", "That is with the moments along c, and is only an estimate, since a magnet's band edges may be other states in the two methods.", "Coordinates of k are in the reciprocal axes of the conventional cell.", "The remaining notes are on the crystal's structure and ground state.", "r²SCAN+U+rVV10 can choose the wrong magnetic order, or give one to a crystal that really has none.", "With a U, an order of the d orbitals can distort a crystal far more than it really does."], "structure": {"cell": {"a": 6.509, "b": 7.669, "c": 7.81, "alpha": 60.71, "beta": 89.13, "gamma": 89.26}, "sites": [["V", "1a", 0, 0, 0], ["V", "1a", 0.0009, 0.5439, 0.002], ["V", "1a", 0.9942, 0.5251, 0.4858], ["Te", "1a", 0.7326, 0.6801, 0.1721], ["I", "1a", 0.2481, 0.3513, 0.831], ["I", "1a", 0.7605, 0.6908, 0.6619], ["I", "1a", 0.7652, 0.183, 0.6665], ["I", "1a", 0.7646, 0.1903, 0.1548], ["Br", "1a", 0.2129, 0.8434, 0.3134], ["Br", "1a", 0.2186, 0.3747, 0.3213], ["Br", "1a", 0.2322, 0.8477, 0.8431]], "relaxed_in": "r²SCAN+U+rVV10 (U = 1 eV on V)", "starting_structure": "a calculated one, made by putting other elements into a structure from the Materials Project or the Crystallography Open Database and relaxing it with the learned potential PET-OMat"}, "values": {"band_gap_eV": 1.51, "gap_type": "between opposite spins", "valence_top_at": "Γ", "conduction_bottom_at": "zone-boundary point k = (0, 0.5, 0)", "least_direct_gap_eV": 1.58, "least_direct_gap_at": "Γ", "band_gap_with_spin_orbit_eV": 1.32, "sizes_of_the_largest_moments_within_atomic_spheres_μB": {"V": 2.01, "Te": 0.15}}, "ground_state": {"method": "r²SCAN+U+rVV10", "program": "dft", "energy_above_hull_meV_per_atom": 141, "band_gap_eV": 0.59, "band_gap_with_spin_orbit_eV": 0.39, "magnetic_order": "ferromagnetic"}, "notes_on_the_results": {"notes": ["The valence top is in the minority spin, and the conduction bottom in the other.", "The gap with spin–orbit coupling is HSE06's, less the 0.19 eV that the coupling takes from the gap in r²SCAN+U+rVV10 on this structure.", "The coupling changes the ground state's gap by at most a third, and on average narrows its direct gaps by under a third of the least one, so the bands are taken not to be inverted by it.", "The remaining notes are on the crystal's structure and ground state.", "The crystal's relaxation began in space group P3m1 with 11 atoms in the primitive cell, and didn't keep that symmetry."]}, "run_times": {"this_property": ["HSE06 single point with band energies (11 atoms, 24 k-points, bands at 10 k-points, spin-polarised): 96 s on 16 vCPUs (AMD EPYC)."]}}